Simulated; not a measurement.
{"formula": "PbLa3VO8", "space_group": "Cmcm", "property": "lattice thermal conductivity", "of": {"temperature_K": 600}, "method": {"name": "the phonons' Boltzmann equation with three-phonon, four-phonon and isotope scattering, and wave-like tunnelling between branches, on forces from r²SCAN", "program": "The DFT code, phono3py 4.13 and FourPhonon 1.3, with our own scripts for the force constants", "known_error": "In our test of r²SCAN near 300 K on 7 crystals with such strongly damped phonons, it was typically a factor of 1.4 from the measured value, and mostly too low."}, "notes": ["The conductivity is a mean over directions, for the perfect lattice as it is at 0 K, whether or not that survives to this temperature.", "The force constants were fitted to the forces in 54 randomly displaced supercells, with Born charges found by perturbation theory with r²SCAN.", "The strongest bonds set the cubic forces' share, which says little of a loosely held atom.", "The carriers' medians are weighted by the heat that each mode carries, and that of the free path needn't be the product of the other two. These medians follow whichever modes still carry the heat, so more scattering can raise them.", "The carriers' speed along a direction is only its part that way, and the figures that name no direction are of the mean.", "Branches are counted from the lowest at each wavevector.", "The phonons' mesh has 210 wavevectors, and a listed mode's share of the heat is that of all its equivalent wavevectors together. The modes nearest Γ also stand for the longer waves that the mesh misses, so their shares, and those of the lowest frequencies, depend on the mesh. The four-phonon rates are sampled at random, so the lifetime and share of a mode that is scattered mostly that way can be far off.", "Tunnelling between branches is in the conductivity, and is left out of the shares of the heat and of the medians.", "An element's sites are numbered in the order in which the structure lists them.", "Wavevectors q are in the reciprocal axes of the conventional cell. After ≡ comes the shortest equivalent one.", "The vibrations are calculated without spin–orbit coupling, which can shift them with such heavy atoms.", "The remaining notes are on the crystal's structure and ground state.", "In our tests on thirteen oxides of pentavalent V, the gap in r²SCAN was from 13% narrower than the measured one to 30% wider, and more often wider."], "caution": "Some of these results are doubtful; see the notes after them.", "values": {"conductivity_W_per_m_K": 1.4, "conductivity_by_axis_W_per_m_K": {"a": 1.8, "b": 0.87, "c": 1.6}, "isotopically_pure_conductivity_W_per_m_K": 1.4, "conductivity_in_100_nm_grains_W_per_m_K": 1.3, "conductivity_by_axis_within_one_100_nm_grain_W_per_m_K": {"a": 1.6, "b": 0.79, "c": 1.5}, "frequency_below_which_heat_is_carried_in_100_nm_grains_cm-1": {"50%": 57, "90%": 421}, "percent_of_heat_by_the_lowest_three_branches_in_100_nm_grains": 51, "lattice_thermal_diffusivity_mm2_per_s": 0.58, "isochoric_heat_capacity_MJ_per_m3_K": 2.43, "heat_carriers": {"median_free_path_nm": 5.6, "median_speed_km_per_s": 2.1, "median_lifetime_ps": 2.9, "percent_of_heat_capacity_that_carries_half_the_heat": 1.1}, "heat_carriers_along_the_best_direction": {"median_speed_km_per_s": 1.8, "median_lifetime_ps": 3.1, "percent_of_heat_capacity_that_carries_half_the_heat": 0.6}, "heat_carriers_along_the_worst_direction": {"median_speed_km_per_s": 1.7, "median_lifetime_ps": 6.2, "percent_of_heat_capacity_that_carries_half_the_heat": 0.17}, "frequency_below_which_heat_is_carried_cm-1": {"50%": 47, "90%": 389}, "percent_of_heat_by_frequency_cm-1": {"0 to 100": 70, "100 to 200": 12, "200 to 300": 3, "300 to 400": 5, "400 to 500": 4, "500 to 600": 1, "over 600": 4}, "percent_of_heat_by_branch": {"1": 17, "2": 21, "3": 19, "4": 2, "5": 2, "6": 3, "7 to 78": 36}, "modes_that_carry_the_most_heat": [{"branch": 3, "at": "q = (1/7, 0, 0)", "equivalent_wavevectors": 2, "frequency_cm-1": 42, "speed_km_per_s": 4.8, "lifetime_ps": 13, "percent_of_heat": 6.3}, {"branch": 3, "at": "q = (1/7, 1/3, 0)", "equivalent_wavevectors": 4, "frequency_cm-1": 47, "speed_km_per_s": 4.2, "lifetime_ps": 6.8, "percent_of_heat": 4.0}, {"branch": 2, "at": "q = (1/7, 0, 0)", "equivalent_wavevectors": 2, "frequency_cm-1": 21, "speed_km_per_s": 2.5, "lifetime_ps": 19, "percent_of_heat": 2.6}, {"branch": 2, "at": "q = (0, 0, 1/5)", "equivalent_wavevectors": 2, "frequency_cm-1": 22, "speed_km_per_s": 2.5, "lifetime_ps": 18, "percent_of_heat": 2.6}, {"branch": 2, "at": "q = (0, 1/3, 0)", "equivalent_wavevectors": 2, "frequency_cm-1": 14, "speed_km_per_s": 2.3, "lifetime_ps": 30, "percent_of_heat": 2.3}, {"branch": 3, "at": "q = (0, 1/3, 0)", "equivalent_wavevectors": 2, "frequency_cm-1": 28, "speed_km_per_s": 4.3, "lifetime_ps": 8.6, "percent_of_heat": 2.3}, {"branch": 2, "at": "q = (0, 1/3, 1/5)", "equivalent_wavevectors": 4, "frequency_cm-1": 26, "speed_km_per_s": 2.3, "lifetime_ps": 11, "percent_of_heat": 2.1}, {"branch": 2, "at": "q = (1/7, 1/3, 1/5)", "equivalent_wavevectors": 8, "frequency_cm-1": 33, "speed_km_per_s": 2.3, "lifetime_ps": 5.6, "percent_of_heat": 1.9}], "heat_capacity_weighted_anharmonic_linewidth_percent_of_frequency": 6.1, "cubic_forces_at_classical_thermal_displacements_percent_of_harmonic": 23, "four_phonon_percent_of_heat_carrying_phonons_scattering": 16, "tunnelling_percent_of_conductivity": 36}, "structure": {"cell": {"a": 5.879, "b": 17.956, "c": 7.913}, "sites": [["Pb", "4c", 0, 0.2103, 0.25], ["La", "4c", 0, 0.0067, 0.25], ["La", "8f", 0, 0.3954, 0.5115], ["V", "4c", 0, 0.8133, 0.25], ["O", "8e", 0.2577, 0, 0], ["O", "8f", 0, 0.2404, 0.5742], ["O", "8g", 0.234, 0.8727, 0.25], ["O", "8g", 0.2479, 0.118, 0.25]], "relaxed_in": "r²SCAN", "starting_structure": "a measured one from the Crystallography Open Database"}, "ground_state": {"method": "r²SCAN", "program": "dft", "energy_above_hull_meV_per_atom": 0, "magnetic_order": "none"}, "notes_on_the_results": {"notes": ["The conductivity would be 18% higher without four-phonon scattering, and unchanged in the relaxation-time approximation.", "Our own correction for the longest sound waves, which phono3py's mesh samples poorly, gives 10% of the conductivity.", "The grains' walls are taken to scatter every phonon. The conductivity in grains includes 0.52 W/(m K) of tunnelling, which was calculated again with the walls' scattering added to the modes' widths. The values by axis within one grain include tunnelling.", "Tunnelling isn't calculated again for the mean values without four-phonon scattering and with one isotope of each element, but is held at 0.51 W/(m K).", "By the fitted force constants, the lowest optical mode at Γ is 57 cm⁻¹, moving the atoms mostly along c, with 82% of its kinetic energy on Pb; and the lowest mode of the waves that double the cell, at the zone-boundary point q = (1, 0, 0) ≡ (0, 1, 0), is 20 cm⁻¹, moving the atoms mostly along c, with 61% of its kinetic energy on La (37% on La2 and 24% on La1), 21% on Pb and 15% on O. Under 40 cm⁻¹ the fit can be off by tens of cm⁻¹, and can hide a weak instability. A mode can be low because its atoms are heavy, so these shares needn't show which atom is held most loosely.", "At 600 K its phonons are strongly damped. Heat then also shifts their frequencies, which is left out, and can change the value by a third or more.", "A separate calculation of its harmonic spectrum, by frozen waves, found no imaginary mode at its own wavevectors."]}, "run_times": {"this_property": ["Drawing of randomly displaced supercells: 3 s on 4 vCPUs (AMD EPYC).", "r²SCAN single point, 54 runs: from 9 s (78 atoms, 3 k-points) to 46 s (130 atoms, 6 k-points) on 16 vCPUs (AMD EPYC), summing to 20 min.", "r²SCAN single point, 4 runs (78 atoms, 2 k-points): 24 to 31 s each on 4 vCPUs (AMD EPYC), summing to 1.9 min.", "r²SCAN DFPT permittivity and Born charges with their ground state (26 atoms, 24 k-points, further k-points of its own for the field's response): 32 s on 16 vCPUs (AMD EPYC).", "phono3py and FourPhonon, phonon Boltzmann transport with three-phonon scattering and randomly sampled four-phonon processes, after a fit of force constants to given forces (26 atoms, 210 three-phonon q-points): 4.4 min on 16 vCPUs (AMD EPYC).", "Together these used 6.8 vCPU-hours."]}}